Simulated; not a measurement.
{"property": "how strain changes a hop's barrier", "host": "fcc Ag", "formula": "Ag", "defect": "an interstitial H", "symbol": "H_i", "method": "Plane-wave PAW DFT, in a supercell of 108 sites with 4×4×4 k-points, Methfessel–Paxton smearing of 0.2 eV and the defect's own symmetry, at 0 K and without vibrations, dispersion or spin–orbit coupling. The starts are the lowest form and the highest saddle of the lowest path for long-range travel that a search with elastic bands had found in r²SCAN, without strain and with an older build. PBEsol relaxed the atoms to 0.005 eV/Å without strain, and to 0.01 at each strain of the series. The saddle, to twice those forces, came from a minimum-mode search on 2×2×2 k-points that tested its curvature and order once but not its ends, and was mostly followed by relaxations across that mode and our own Newton steps along it. r²SCAN and RPBE each moved the atoms again, without strain. Each method has its own lattice and elastic constants, and its cutoff's middle is 510 eV in PBEsol, 570 eV in r²SCAN and 510 eV in RPBE. Each relaxed cell was searched for lower electronic states of that symmetry. A strained one starts from the unstrained structure and magnetic order, so another form may come lower under strain. Dipoles come from the stress less the perfect supercell's, averaged over the defect's own symmetry.", "known_error": "This kind missed its check against measurements. The main methods missed five measured migration volumes, all small and four of them in metals, by 93% of their mean size on average, and one in its sign. PBEsol came within 15% on average of ten activation volumes of diffusion in Cu, Ag, Au and Al, but those are mostly the vacancy's formation. Five interstitials' anisotropies at rest in bcc metals came within 4% on average, though four were measured only as one range. No compound or saddle's anisotropy was checked. The k-mesh suits the barrier and the migration volume, in which its error mostly cancels, but is coarse for each state's own relaxation volume and dipole. ", "definitions": "Strain and stress are positive in tension. The conventional cell's a lies along x and its b in the plane of x and y, and tensors are listed as xx, yy, zz, yz, xz and xy. The elastic dipole is minus the formation energy's slope in the strain, with the atoms' chemical potentials fixed. The relaxation volume is that energy's slope in the pressure, where 1 Å³ is 6.24 meV/GPa. It's the crystal's change of volume at a fixed number of sites. An atom's listed neighbours are only its nearest, and may leave out bonds that are over about a tenth longer. The barrier is the saddle's energy over the lowest form's, which needn't lie beside it, and leaves out the defect's formation. The migration dipole is the saddle's less the mean over the lowest form's orientations, and a positive migration volume means that pressure raises the barrier. Under biaxial strain the crystal is a film on the named plane with a free face, and under uniaxial stress a bar along the named direction with free sides, both by linear elasticity. Slopes are for the printed orientation under each equivalent plane or direction. The series takes at each sign the one that lowers the energy most, as if the defect could turn, and does so for the form and the saddle separately, so it gives the easiest copy of this hop, which needn't be enough for long-range travel. The barrier's slopes hold only while a strain splits the lowest form's orientations by less than kT.", "notes": ["In this host even 6×6×6 k-points leave a solute's relaxation volume somewhat uncertain. ", "Another form lay within 0.15 eV of the lowest, and could fall below it under strain."], "host_crystal": {"space_group": "Fm-3m", "a_b_c_Å": {"PBEsol": [4.054, 4.054, 4.054], "r²SCAN": [4.105, 4.105, 4.105], "RPBE": [4.211, 4.211, 4.211]}, "volume_per_atom_Å3": {"PBEsol": 16.65, "r²SCAN": 17.29, "RPBE": 18.67}, "bulk_modulus_GPa": {"PBEsol": 119, "r²SCAN": 103, "RPBE": 74}, "elastic_constants_in_PBEsol_GPa": {"C11": 144, "C12": 106, "C44": 53}}, "lowest_form": {"structure_in_PBEsol": {"point_group_within_0.04_Å": "m-3m", "in_words": "One H lies between the sites, with 6 Ag at 2.06 Å.", "nearest_atoms_Å": ["H 0.00 0.00 0.00", "Ag -2.06 0.00 0.00", "Ag 2.06 0.00 0.00", "Ag 0.00 -2.06 0.00", "Ag 0.00 2.06 0.00", "Ag 0.00 0.00 -2.06", "Ag 0.00 0.00 2.06"]}, "Bader_charges_and_volumes_in_PBEsol": "H -0.11 e and 3.2 Å³", "elastic_dipole_eV": {"PBEsol": [2.1, 2.1, 2.1, 0.0, 0.0, 0.0], "r²SCAN": [2.1, 2.1, 2.1, 0.0, 0.0, 0.0], "RPBE": [1.5, 1.5, 1.5, 0.0, 0.0, 0.0]}, "relaxation_volume_Å3": {"PBEsol": 2.8, "r²SCAN": 3.3, "RPBE": 3.4}}, "saddle": {"structure_in_PBEsol": {"point_group_within_0.04_Å": "3m", "in_words": "One H lies between the sites, with 3 Ag at 1.79 Å.", "nearest_atoms_Å": ["H 0.00 0.00 0.00", "Ag 1.51 -0.68 -0.68", "Ag -0.68 -0.68 1.51", "Ag -0.68 1.51 -0.68"]}, "Bader_charges_and_volumes_in_PBEsol": "H -0.10 e and 3.2 Å³", "elastic_dipole_eV": {"PBEsol": [3.5, 3.5, 3.5, -0.6, -0.6, -0.6], "r²SCAN": [3.4, 3.4, 3.4, -0.4, -0.4, -0.4], "RPBE": [2.7, 2.7, 2.7, -0.2, -0.2, -0.2]}, "relaxation_volume_Å3": {"PBEsol": 4.7, "r²SCAN": 5.3, "RPBE": 5.8}}, "hop": {"largest_moves_between_its_ends": "H by (1.0, 1.0, 1.0) Å", "barrier_eV": {"PBEsol": 0.24, "r²SCAN": 0.16, "RPBE": 0.13}, "migration_dipole_eV": {"PBEsol": [1.4, 1.4, 1.4, -0.6, -0.6, -0.6], "r²SCAN": [1.3, 1.3, 1.3, -0.4, -0.4, -0.4], "RPBE": [1.1, 1.1, 1.1, -0.2, -0.2, -0.2]}, "migration_volume_Å3": {"PBEsol": 1.9, "r²SCAN": 2.0, "RPBE": 2.5}, "slopes_of_the_barrier": {"meV_per_%_of_biaxial_strain": {"(1 1 1)": {"PBEsol": -37, "r²SCAN": -30, "RPBE": -22}, "(1 -1 -1), (1 1 -1), (1 -1 1)": {"PBEsol": -8, "r²SCAN": -9, "RPBE": -10}}, "meV_per_%_of_strain_under_uniaxial_stress": {"[1 0 0], [0 1 0], [0 0 1]": {"PBEsol": -2, "r²SCAN": -2, "RPBE": -2}}}, "classical_rates_with_an_assumed_prefactor_of_1e13_per_s": {"at_400_°C": "A method's barrier is under 3 kT, so such a rate doesn't apply."}}, "agreement_of_the_methods": "Each of the defect's volumes and slopes has 3 methods. Of the 5 that aren't close to zero, they agree on every sign, and their range is a median 20% of the largest size.", "series_in_PBEsol": {"hydrostatic_pressure": {"volume_change_%": [-1.5, 0.0, 1.5], "pressure_GPa": [1.87, 0.0, -1.7], "lowest_form": {"mean_distance_from_H_to_its_6_nearest_Ag_Å": [2.053, 2.063, 2.073]}, "saddle": {"mean_distance_from_H_to_its_3_nearest_Ag_Å": [1.778, 1.787, 1.795]}, "barrier_eV": [0.257, 0.236, 0.216]}, "biaxial_strain_on_(1 1 1)_unless_another_is_named": {"strain_%": [-2.0, -1.0, 0.0, 1.0, 2.0], "stress_GPa": [-4.72, -2.18, 0.0, 1.84, 3.35], "volume_change_per_unit_strain": 1.12, "lowest_form": {"mean_distance_from_H_to_its_6_nearest_Ag_Å": [2.048, 2.055, 2.063, 2.071, 2.078]}, "saddle": {"plane": ["(1 -1 -1)", "(1 -1 -1)", null, "(1 1 1)", "(1 1 1)"], "mean_distance_from_H_to_its_3_nearest_Ag_Å": [1.784, 1.784, 1.787, 1.804, 1.82]}, "barrier_eV": [0.249, 0.244, 0.236, 0.202, 0.175]}, "uniaxial_stress_along_[1 0 0]_unless_another_is_named": {"strain_%": [-1.0, 0.0, 1.0], "stress_GPa": [-0.51, 0.0, 0.57], "volume_change_per_unit_strain": 0.15, "lowest_form": {"mean_distance_from_H_to_its_6_nearest_Ag_Å": [2.062, 2.063, 2.064]}, "saddle": {"mean_distance_from_H_to_its_3_nearest_Ag_Å": [1.785, 1.787, 1.787]}, "barrier_eV": [0.239, 0.236, 0.234]}}, "run_times": ["PBEsol relaxation and search for lower states of the perfect supercell, in the DFT code (108 atoms): 93 s on 16 vCPUs (AMD EPYC).", "PBEsol relaxation and search for lower states, in the DFT code (109 atoms): 129 s on 16 vCPUs (AMD EPYC).", "PBEsol relaxations and searches for lower states under strain of the perfect supercell, in the DFT code, 4 runs (108 atoms): 213 to 642 s each on 16 vCPUs (AMD EPYC).", "PBEsol relaxations and searches for lower states under strain, in the DFT code, 3 runs (109 atoms): 397 to 977 s each on 16 vCPUs (AMD EPYC, Intel Xeon).", "PBEsol saddle search, in the DFT code (109 atoms): 1,450 s on 16 vCPUs (Intel Xeon).", "PBEsol saddle search and search for lower states, in the DFT code, in which at least one calculation stopped for want of memory (109 atoms): 542 s on 16 vCPUs (Intel Xeon).", "PBEsol saddle search and search for lower states, in the DFT code (109 atoms): 729 s on 32 vCPUs (Intel Xeon).", "PBEsol saddle searches and searches for lower states under strain, in the DFT code, in which at least one calculation stopped for want of memory, 3 runs (109 atoms): 479 to 687 s each on 16 vCPUs (Intel Xeon).", "PBEsol saddle searches and searches for lower states under strain, in the DFT code, 3 runs (109 atoms): 484 to 1,775 s each on 32 vCPUs (AMD EPYC, Intel Xeon).", "PBEsol saddle searches and searches for lower states under strain, in the DFT code, in which at least one calculation stopped for want of memory, 2 runs (109 atoms): 642 to 880 s each on 32 vCPUs (Intel Xeon).", "r²SCAN relaxation and search for lower states of the perfect supercell, in the DFT code (108 atoms): 361 s on 16 vCPUs (Intel Xeon).", "r²SCAN relaxation and search for lower states, in the DFT code (109 atoms): 438 s on 16 vCPUs (Intel Xeon).", "r²SCAN saddle search and search for lower states, in the DFT code, in which at least one calculation stopped for want of memory (109 atoms): 882 s on 16 vCPUs (Intel Xeon).", "r²SCAN saddle search and search for lower states, in the DFT code (109 atoms): 747 s on 32 vCPUs (Intel Xeon).", "RPBE relaxation and search for lower states of the perfect supercell, in the DFT code (108 atoms): 115 s on 16 vCPUs (Intel Xeon).", "RPBE relaxation and search for lower states, in the DFT code (109 atoms): 115 s on 16 vCPUs (AMD EPYC).", "RPBE saddle search and search for lower states, in the DFT code, in which at least one calculation stopped for want of memory (109 atoms): 393 s on 16 vCPUs (AMD EPYC).", "RPBE saddle search and search for lower states, in the DFT code (109 atoms): 246 s on 32 vCPUs (AMD EPYC)."]}